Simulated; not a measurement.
{"formula": "CoW3(PO4)6", "space_group": "R3", "property": "effective masses", "method": {"name": "r²SCAN+U without spin–orbit coupling or phonons, as the bare bands' conductivity masses, averaged over each edge's carriers at 300 K", "program": "The DFT code and BoltzTraP2 26.3.1"}, "notes": ["A carrier's mass is the harmonic mean over directions.", "The distance to the next band is the least at one k-point, among the states within 0.1 eV of the edge.", "A density-of-states mass is that of one band with both spins which would hold as many carriers.", "Spin–orbit coupling on its heavy atoms can change the masses markedly.", "The moments are held in their order, which a real crystal may have lost at 300 K. Another order, even of nearly the same energy, can halve or double a heavy mass.", "These masses can depend strongly on the U, and with the same U two codes differed by a quarter in one of our tests. Real carriers in such a crystal may hop as small polarons, which are left out.", "Coordinates of k are in the reciprocal axes of the conventional cell.", "The remaining notes are on the crystal's structure and ground state.", "The gap in r²SCAN+U may be too narrow, but a U on Mo or W can also open a gap in a crystal that is really a metal.", "The magnetic orders were compared without spin–orbit coupling, which is strong on W, and can change which is lowest.", "r²SCAN+U can choose the wrong magnetic order, or give one to a crystal that really has none."], "caution": "Some of these results are doubtful; see the notes after them.", "structure": {"cell": {"a": 8.602, "c": 21.789}, "sites": [["Co", "3a", 0, 0, -0.0013], ["W", "3a", 0, 0, 0.2176], ["W", "3a", 0, 0, 0.5011], ["W", "3a", 0, 0, 0.7162], ["P", "9b", 0.0051, 0.2841, 0.1071], ["P", "9b", -0.0012, 0.7149, 0.6104], ["O", "9b", -0.0176, 0.8142, 0.5526], ["O", "9b", 0.0504, 0.2098, 0.766], ["O", "9b", 0.0095, 0.8224, 0.2699], ["O", "9b", 0.069, 0.2233, 0.0545], ["O", "9b", 0.1483, 0.4696, 0.8348], ["O", "9b", 0.1464, 0.488, 0.12], ["O", "9b", 0.1769, 0.7199, 0.3331], ["O", "9b", 0.1805, 0.739, 0.6134]], "relaxed_in": "r²SCAN+U (U = 2.3 eV on Co and 3 eV on W)", "starting_structure": "a calculated one from the Materials Project"}, "values": {"electron_mass_mₑ": 3.4, "electron_masses_by_direction_mₑ": {"in the ab plane": 3.5, "along c": 3.2}, "electron_density_of_states_mass_mₑ": 4.9, "effective_density_of_conduction_states_at_300_K_per_cm3": 2.7e+20, "conduction_bottom_at": "near k = (0.4, −0.27, 0.47)", "distance_to_the_next_conduction_band_of_its_spin_eV": 0.0, "distance_to_the_conduction_bottom_of_the_other_spin_eV": 0.19, "hole_mass_mₑ": 13, "hole_masses_by_direction_mₑ": {"in the ab plane": 14, "along c": 11}, "hole_density_of_states_mass_mₑ": 4.5, "effective_density_of_valence_states_at_300_K_per_cm3": 2.4e+20, "valence_top_at": "Γ", "distance_to_the_next_valence_band_of_its_spin_eV": 0.01, "distance_to_the_valence_top_of_the_other_spin_eV": 0.92}, "ground_state": {"method": "r²SCAN+U", "program": "dft", "energy_above_hull_meV_per_atom": 17, "magnetic_order": "ferrimagnetic", "kind_of_order_is_decided_in_this_method": false}, "notes_on_the_results": {"notes": ["The remaining notes are on the crystal's structure and ground state.", "The magnetic order is undecided, since the lowest states are too close to rank with confidence.", "The gap depends on the order: in r²SCAN+U and on the same k-points, another state, with opposed spins and no net moment, has a gap that is 0.13 eV wider."], "on_the_method": {"known_error": "We have no test on magnets or on bands as narrow as its electrons' and holes', whose masses depend strongly on the functional and the U, and whose real carriers often hop as small polarons."}}, "run_times": {"this_property": ["r²SCAN+U single point with band energies, 7 runs (34 atoms, 98 k-points, spin-polarised): from 37 s (bands at 1 k-point) to 6.1 min (bands at 320 k-points) on 16 vCPUs (AMD EPYC), summing to 21 min.", "BoltzTraP2, band interpolation and Boltzmann transport (34 atoms, 12 bands, 445 irreducible k-points): 15 s on 4 vCPUs (Intel Xeon).", "Together these used 5.7 vCPU-hours."]}}